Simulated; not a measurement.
{"formula": "GdI4", "space_group": "C2/m", "property": "refractive index and optical absorption", "method": {"name": "r²SCAN+rVV10 by independent particles, moved to HSE06's gap, without excitons, local fields, phonons or spin–orbit coupling", "program": "dft", "known_error": "We have no test on magnets, and in our tests on 54 other crystals with direct gaps over 1.2 eV, it missed the refractive index measured below the gap by 3% on average."}, "notes": ["In a magnet one shift for all transitions is crude, and those within an ion's own shell, which colour many such crystals, are missing. Local fields would lower the index and the absorption most for light polarised perpendicular to its layers. In our tests on four layered semiconductors, that index less the one within the layers was 0.2 to 0.6 too high, so a large birefringence may be half the real one, and a small one many times too small or of the wrong sign. If p, d or f levels of I form a band edge, spin–orbit coupling mixes them, which can brighten a weak or forbidden transition, though not one that parity forbids, and can shrink the spread between polarisations. r²SCAN+rVV10 misplaces the f levels of Gd, so the transitions from or to them are unreliable.", "Spin–orbit coupling, which is left out, narrows the band gap by an estimated 0.17 eV, and may move the onsets by as much.", "The onsets share the error of HSE06's gap. In our tests on 150 semiconductors to which it gave 1 to 4 eV, HSE06 missed the measured gap by 0.3 eV on average, and was up to about 1 eV too narrow in ionic ones.", "Coordinates of k are in the reciprocal axes of the conventional cell.", "The remaining notes are on the crystal's structure and ground state.", "The gap of a halide in r²SCAN+rVV10 is typically 25 to 35% too narrow, by our tests.", "With spin–orbit coupling a gap in r²SCAN+rVV10 is usually too narrow, so it needn't be nearer the real one than the gap without.", "r²SCAN+rVV10 can choose the wrong magnetic order, or give one to a crystal that really has none."], "caution": "The crystal's structure or ground state is in some doubt; see the notes after the results.", "structure": {"cell": {"a": 7.617, "b": 13.097, "c": 10.395, "beta": 101.83}, "sites": [["Gd", "4g", 0, 0.1684, 0], ["I", "4i", 0.107, 0, 0.8274], ["I", "4i", 0.3309, 0, 0.5174], ["I", "8j", 0.126, 0.327, 0.8248]], "relaxed_in": "r²SCAN+rVV10", "starting_structure": "a calculated one from the Open Quantum Materials Database"}, "values": {"refractive_index_at_long_wavelengths": 1.95, "electronic_permittivity": 3.81, "refractive_index_at_589_nm": 2.05, "refractive_index_at_589_nm_by_polarisation": {"along b": 1.98, "at 32° from c": 2.0, "at 20° from a": 2.16}, "birefringence_at_long_wavelengths": 0.144, "birefringence_at_589_nm": 0.185, "abbe_number": null, "onset_of_direct_absorption_at_1_per_μm_eV": 2.38, "onset_above_band_gap_eV": 0.03, "onset_of_direct_absorption_at_10_per_μm_eV": 3.75, "direct_absorption_at_589_nm_per_μm": 0, "efficiency_of_an_ideal_solar_cell_0.5_μm_thick_by_direct_absorption_percent": 9.0}, "ground_state": {"method": "r²SCAN+rVV10", "program": "dft", "energy_above_hull_meV_per_atom": 71, "magnetic_order": "antiferromagnetic"}, "notes_on_the_results": {"notes": ["Every transition is moved up by 0.76 eV, which makes the least direct gap 2.35 eV, as in HSE06. That is also its band gap, to within 0.02 eV.", "The transition across r²SCAN+rVV10's least direct gap, at a point near k = (0.49, 0, 0.03), is weak: its Kane energy 2|p|²/m is 0.08 eV, as a mean over polarisations. The first transition at that point whose mean Kane energy is 1 eV or more lies 2.54 eV higher.", "Some polarisation reaches 1 per μm at 2.35 eV, and at 3.11 eV all of them do, a spread of 0.76 eV. The first polarisation lies at 5° from c and the last nearly perpendicular to the bc plane, 81° apart. In between, the strongest absorption falls back to 0.73 per μm, at 3.03 eV.", "Up to 9 eV, the mean ε₂, smoothed by 0.1 eV, has peaks of 4.9 at 4.8 eV, 4.7 at 6.5 eV, 4.2 at 7.4 eV and 4.7 at 8.0 eV.", "The mean index rises by 0.0637 from 656 to 486 nm, for an Abbe number of 16.5, which doesn't count, since the crystal absorbs at or near those wavelengths.", "Sunlight (AM1.5G) offers 8.3 mA/cm² above the band gap of 2.34 eV, of which a film 500 nm thick on a mirror, with no reflection at its front, absorbs 4.8. With only the radiative loss of a perfect absorber with that gap, a film's efficiency would be 9.0%.", "The remaining notes are on the crystal's structure and ground state.", "The crystal's relaxation moved far from the starting structure."]}, "run_times": {"this_property": ["HSE06 single point with band energies (10 atoms, 18 k-points, bands at 7 k-points, spin-polarised): 3.0 min on 16 vCPUs (Intel Xeon).", "r²SCAN+rVV10 single point with independent-particle optics (10 atoms, 81 k-points, 192 bands, k·p interpolation between the k-points, spin-polarised): 4.9 min on 16 vCPUs (Intel Xeon).", "r²SCAN+rVV10 single point with independent-particle optics (10 atoms, 81 k-points, 1 k-point for the optics, 49 empty bands, spin-polarised): 61 s on 16 vCPUs (AMD EPYC).", "Together these used 2.4 vCPU-hours."]}}